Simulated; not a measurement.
{"formula": "Hf2FePt", "space_group": "P4/mmm", "property": "electric field gradients and quadrupole couplings", "method": {"name": "r²SCAN", "program": "dft", "known_error": "These runs use the DFT code's usual PAW data, as the ground state did."}, "notes": ["The gradients are for atoms at rest. Vzz is the tensor's principal value of largest size. A coupling is the size of eQVzz/h, for the isotope's tabulated quadrupole moment Q (Stone, IAEA, INDC(NDS)-0833, 2021).", "Spin–orbit coupling is left out, which can move the gradients at and beside Hf and Pt. In our tests it moved some heavy elements' by next to nothing, and Bi's in Bi₂Se₃ by over half.", "We haven't compared a gradient at Pt with measurement, so the known error doesn't cover it.", "The gradients are those of the magnetic state, whose order, uneven filling of the orbitals or slight distortion can give a site a gradient or an asymmetry that the structure's symmetry forbids. Where it makes a site's atoms differ, the largest is given. An NQR line leaves out the hyperfine field of that order, which would split it.", "The remaining notes are on the crystal's structure and ground state.", "r²SCAN puts the magnetic metals Cr, Fe and Co too low in energy beside many of their compounds, so one that has been made can seem unstable, most of all where that element is among its competing phases.", "r²SCAN can give a metal moments that are too large, or that the real one lacks, and can choose the wrong order."], "caution": "Some of these results are doubtful; see the notes after them.", "structure": {"cell": {"a": 3.264, "c": 6.405}, "sites": [["Hf", "2g", 0, 0, 0.2379], ["Fe", "1c", 0.5, 0.5, 0], ["Pt", "1d", 0.5, 0.5, 0.5]], "relaxed_in": "r²SCAN", "starting_structure": "a calculated one from the Alexandria database"}, "values": {"sites": {"Hf": {"Vzz_1e21_V_per_m2": 3.22, "asymmetry": 0.0, "isotope": "177Hf", "quadrupole_coupling_size_MHz": 263, "highest_NQR_line_MHz": 56.3}, "Fe": {"Vzz_1e21_V_per_m2": 1.71, "asymmetry": 0.0}, "Pt": {"Vzz_1e21_V_per_m2": -16.7, "asymmetry": 0.0, "Vzz_axis": "along c"}}}, "ground_state": {"method": "r²SCAN", "program": "dft", "energy_above_hull_meV_per_atom": 86, "magnetic_order": "ferromagnetic"}, "notes_on_the_results": {"notes": ["By Löwdin's projections in the DFT code, Pt's d orbitals hold 8.90 electrons, and dxy + dx²−y² − (dxz + dyz)/2 − dz² is +0.06, with z along the axis of Vzz. These counts move charge from anions to cations, so they compare only between sites with like neighbours, and to about 0.03 electron. A positive imbalance makes Vzz more positive, but uneven p orbitals, which aren't counted, often outweigh it.", "The gradient at Pt is what is left of large parts that cancel.", "At Hf and Fe, a coarser mesh of k-points may change the gradient by up to a quarter, or by 0.04 × 10²¹ V/m² where it is small."]}, "run_times": {"this_property": ["r²SCAN single point with electric field gradients (4 atoms, 14,872 k-points, spin-polarised): 67 s on 16 vCPUs (Intel Xeon).", "r²SCAN single point with electric field gradients on a coarser k-mesh as a check (4 atoms, 5,776 k-points, spin-polarised): 5.0 min on 4 vCPUs (Intel Xeon).", "r²SCAN single point (4 atoms, 3,200 k-points, spin-polarised): 2.6 min on 4 vCPUs (Intel Xeon).", "Together these used 48 vCPU-minutes."]}}